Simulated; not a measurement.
{"formula": "TlVO3", "space_group": "Pbcm", "property": "electronic permittivity and Born charges", "method": {"name": "HSE06 perturbation theory, with the ions held, on the structure from r²SCAN", "program": "dft", "known_error": "In our tests of HSE06 on 19 crystals without moments, the electronic permittivity was typically 2% from the measured one, and at worst 35% too low."}, "notes": ["The indices and the reflectance, at normal incidence, hold well below the gap and above the vibrations, and the polarisability is by Clausius and Mossotti's relation. A single permittivity is a mean over directions, and the single index and the reflectance follow from the mean electronic permittivity. The principal indices are listed lowest first, and the birefringence is their spread.", "Tensors have x along a and y in the plane of a and b, and a Born tensor is that of the atom at its site's listed position, with a row for each direction of the field. An element's sites are numbered in the structure's order.", "The structure's stability wasn't tested in HSE06.", "The values leave out spin–orbit coupling.", "The remaining notes are on the crystal's structure and ground state.", "In our tests on thirteen oxides of pentavalent V, the gap in r²SCAN was from 13% narrower than the measured one to 30% wider, and more often wider."], "structure": {"cell": {"a": 5.226, "b": 11.092, "c": 5.749}, "sites": [["Tl", "4d", 0.0662, 0.0968, 0.25], ["V", "4d", 0.4658, 0.8342, 0.25], ["O", "4c", 0.4255, 0.25, 0], ["O", "4d", 0.1507, 0.8445, 0.25], ["O", "4d", 0.4116, 0.4697, 0.25]], "relaxed_in": "r²SCAN", "starting_structure": "a calculated one from the Materials Project"}, "values": {"electronic_permittivity": 4.07, "refractive_index": 2.02, "principal_refractive_indices": [1.993, 2.004, 2.052], "birefringence": 0.059, "reflectance_below_the_gap": 0.114, "electronic_polarisability_Å3_per_formula_unit": 10.1, "electronic_permittivity_tensor": [[4.02, 0, 0], [0, 4.21, 0], [0, 0, 3.97]], "born_charges_e": [{"site": "Tl", "mean": 1.89, "tensor": [[2.02, -0.17, 0], [0.18, 2.18, 0], [0, 0, 1.47]]}, {"site": "V", "mean": 4.11, "tensor": [[3.81, 0.34, 0], [-0.24, 3.96, 0], [0, 0, 4.56]]}, {"site": "O1", "mean": -2.47, "tensor": [[-1.21, 0, 0], [0, -2.17, -1.66], [0, -1.83, -4.04]]}, {"site": "O2", "mean": -1.83, "tensor": [[-3.06, 0.09, 0], [0.2, -1.3, 0], [0, 0, -1.13]]}, {"site": "O3", "mean": -1.7, "tensor": [[-1.56, 1.1, 0], [1.04, -2.67, 0], [0, 0, -0.86]]}]}, "ground_state": {"method": "r²SCAN", "program": "dft", "energy_above_hull_meV_per_atom": 2, "magnetic_order": "none"}, "run_times": {"this_property": ["HSE06 single point (20 atoms, 8 k-points): 14 s on 16 vCPUs (AMD EPYC).", "HSE06 DFPT permittivity and Born charges with their ground state (20 atoms, 8 k-points, further k-points of its own for the field's response): 60 s on 16 vCPUs (AMD EPYC).", "Together these used 20 vCPU-minutes."]}}